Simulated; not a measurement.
{"material": "amorphous Ge₃₅Sb₅Te₆₀", "family": "selector and phase-change alloys", "design": {"base": "Te", "second": "Sb", "second_percent": 5, "third": "Ge", "third_percent": 35, "fourth": null, "fourth_percent": 0}, "nominal_atomic_percent": {"Ge": 35.0, "Sb": 5.0, "Te": 60.0}, "method": "One cell of this glass, which learned potentials quenched from the melt and DFT then relaxed. One cell's values scatter about the glass's. The melts were cooled under a load, which was chosen to bring six trial glasses near their measured densities. So fast a quench leaves more disorder than a real glass has, and the composition may really crystallise or unmix. VASP then calculated the cells in r²SCAN+rVV10 at one k-point, without spin. A cell counts as relaxed if no force is over 0.15 eV/Å. A learned potential proposes how the ions follow a strain or a field, and directions in which it slides are pinned. That can leave one cell's modulus a fifth too high. The moduli are Voigt's averages, an upper bound. Neighbours are counted within 0.4 Å of the sum of their covalent radii but not across four-membered rings, and their means are over the atoms. The mean bond length averages each kind of bond's median. The formation energy is from the elements' crystals and molecules, whose runs had their own cutoff and k-meshes, with no correction. The electrons' responses are plain r²SCAN's. The spectrum is of independent electrons on a finer mesh, with the empty bands raised by HSE06's shift. Tauc's line is fitted where α is 100,000 to 400,000 per cm. The index is at 1550 nm, from that spectrum alone. The index leaves out the defects' absorption, below the Tauc gap or under 0.25 eV in r²SCAN. A nearly gapless cell's index can be a fifth from the others'.", "check_against_measurements": {"summary": "Against measurements on chalcogenide films and glasses, this method's mean error, and its root-mean-square error in a change, were: density 3% low and 4% (32 cases, and 1 with no value); Young's modulus 14% low and 20% (32 cases); index 7% high and 11% (18 cases); dielectric constant κ 4% high and 24% (8 cases, and 2 with no value); Tauc gap 22% low and 29% (27 cases). Over amorphous materials of all sorts, they were 1% high and 2% for 50 bond lengths, and 1% high and 13% for 53 coordination numbers. Between like materials the Tauc gap did no better than predicting no change. There were too few cases to judge dielectric constant κ. No formation energy or thermal conductivity was compared.", "properties": {"density": {"bar": "met", "least_change_taken_as_resolved": "10%"}, "Young's modulus": {"bar": "missed, with an error in a change of 20%, against a bar of 13% and 44% for predicting no change", "least_change_taken_as_resolved": "22%"}, "refractive index": {"bar": "missed, with an error in a change of 11%, against a bar of 3.5% and 22% for predicting no change", "least_change_taken_as_resolved": "13%"}, "mean bond length": {"bar": "missed, with an error in a change of 2.7% among films, against a bar of 2% and 22% for predicting no change", "least_change_taken_as_resolved": "4%"}, "mean coordination number": {"bar": "missed, with an error in a change of 13% (15% among films), against a bar of 10% and 69% for predicting no change", "least_change_taken_as_resolved": "17%"}}, "failed": {"Tauc gap, between like materials": "an error in a change of 29%, against a bar of 9% and 24% for predicting no change"}}, "atoms_in_the_cell": {"Ge": 35, "Sb": 4, "Te": 60}, "density_g_per_cm3": 5.524, "youngs_modulus_gpa": 25.106, "mean_coordination": 2.808, "mean_bond_length_angstrom": 2.744, "formation_energy_ev_per_atom": 0.043, "refractive_index": 4.761, "tauc_gap_ev": 0.376, "bulk_modulus_gpa": 19.02, "shear_modulus_gpa": 9.807, "hse06_gap_between_levels_at_gamma_ev": 0.565, "failures": ["It gave no response to a field. Its gap in r²SCAN is under 0.25 eV, which is too narrow for a finite field."], "structure_from_the_learned_potential": {"cubic_cell_side_angstrom": 14.606, "positions_angstrom": {"Ge": [[10.414, 2.416, 13.269], [6.155, 7.653, 0.474], [11.757, 13.136, 12.786], [7.91, 12.517, 7.254], [3.424, 4.022, 1.626], [1.094, 13.987, 8.556], [9.13, 8.022, 7.044], [1.7, 11.362, 0.648], [12.166, 9.03, 12.238], [9.274, 4.228, 7.976], [3.763, 2.611, 8.348], [5.649, 11.639, 0.872], [0.833, 14.443, 12.908], [1.601, 8.301, 12.927], [3.274, 3.401, 12.171], [9.32, 6.567, 13.878], [11.958, 0.34, 0.851], [2.034, 5.854, 9.346], [6.144, 1.441, 8.29], [2.13, 7.708, 1.61], [11.25, 14.049, 6.136], [9.03, 13.1, 3.044], [4.13, 2.01, 4.543], [8.063, 14.161, 14.19], [0.518, 2.619, 9.83], [6.852, 5.255, 4.36], [8.743, 10.273, 14.033], [2.601, 5.577, 5.287], [4.908, 13.492, 6.743], [1.061, 0.456, 2.303], [0.382, 13.526, 4.601], [11.24, 6.335, 6.004], [11.486, 11.742, 5.499], [13.672, 3.571, 1.17], [4.164, 0.128, 0.039]], "Sb": [[6.726, 3.618, 14.293], [13.029, 6.657, 2.667], [2.982, 10.232, 4.338], [5.447, 7.075, 7.906]], "Te": [[2.508, 0.933, 10.379], [11.921, 10.599, 7.769], [13.146, 8.306, 6.558], [6.865, 11.929, 12.93], [8.085, 5.907, 1.481], [8.39, 10.085, 8.71], [13.63, 0.367, 6.461], [8.314, 2.327, 9.447], [13.643, 5.308, 5.051], [7.21, 9.717, 1.922], [6.674, 13.779, 2.251], [12.715, 1.534, 9.824], [11.298, 4.588, 1.749], [14.207, 13.309, 0.499], [2.107, 1.962, 14.588], [2.75, 7.745, 7.011], [14.361, 7.877, 9.109], [2.958, 12.755, 13.029], [7.527, 8.034, 12.65], [11.842, 4.267, 8.343], [13.687, 13.548, 10.768], [0.45, 9.299, 2.745], [10.131, 13.646, 8.401], [13.243, 1.579, 2.929], [14.44, 10.238, 12.708], [8.347, 6.41, 9.039], [6.803, 0.512, 5.881], [9.974, 0.642, 4.201], [9.111, 4.129, 5.368], [0.813, 6.257, 14.438], [13.083, 11.787, 3.496], [11.317, 8.127, 14.544], [5.7, 13.582, 9.265], [5.857, 1.185, 12.811], [5.368, 11.175, 5.8], [9.326, 1.976, 0.952], [4.902, 4.202, 6.097], [4.557, 4.592, 10.01], [0.884, 11.215, 6.12], [13.011, 2.217, 13.507], [5.701, 2.713, 2.23], [1.794, 3.021, 3.773], [9.023, 11.183, 4.861], [10.975, 8.111, 3.882], [4.411, 5.292, 13.775], [2.224, 11.56, 8.519], [3.992, 6.567, 3.035], [6.851, 7.868, 5.509], [3.513, 9.255, 14.548], [2.735, 0.25, 6.312], [2.987, 8.055, 10.827], [9.585, 4.618, 12.111], [3.221, 12.462, 2.623], [9.769, 0.208, 11.904], [5.77, 9.513, 9.414], [1.06, 3.634, 7.516], [12.149, 7.019, 10.513], [10.315, 12.434, 0.89], [10.52, 10.997, 11.615], [0.768, 4.514, 11.615]]}}, "structure_relaxed_by_dft": {"cubic_cell_side_angstrom": 14.754, "positions_angstrom": {"Ge": [[10.526, 2.716, 13.49], [6.097, 7.909, 0.455], [12.148, 13.245, 12.279], [8.123, 12.473, 7.295], [3.264, 4.229, 1.386], [1.3, 14.131, 8.459], [9.268, 8.013, 7.131], [1.523, 11.57, 0.658], [12.262, 9.016, 12.591], [9.339, 4.222, 8.241], [3.951, 2.741, 8.47], [5.604, 12.025, 0.909], [0.825, 14.568, 12.725], [1.568, 8.219, 13.117], [3.364, 3.412, 12.21], [9.292, 6.809, 14.093], [12.029, 0.492, 0.46], [2.163, 6.001, 9.518], [6.233, 1.378, 8.351], [2.093, 7.655, 1.742], [11.495, 14.231, 6.198], [9.067, 13.342, 3.234], [4.185, 2.009, 4.406], [8.379, 14.316, 14.595], [0.603, 2.611, 9.89], [7.057, 5.252, 4.485], [8.772, 10.47, 14.378], [2.669, 5.628, 5.261], [5.059, 13.593, 6.759], [1.376, 0.706, 2.234], [0.572, 13.476, 4.513], [11.352, 6.264, 6.302], [11.707, 11.92, 5.528], [13.584, 3.652, 1.418], [4.165, 0.251, 14.74]], "Sb": [[6.665, 3.756, 14.257], [13.228, 6.694, 3.0], [3.199, 10.226, 4.457], [5.514, 7.2, 7.896]], "Te": [[2.652, 0.909, 10.372], [12.036, 10.769, 7.868], [13.217, 8.356, 6.897], [7.144, 12.367, 13.19], [7.942, 6.063, 1.434], [8.563, 10.143, 8.829], [13.915, 0.359, 6.299], [8.191, 2.381, 9.744], [13.633, 5.117, 5.295], [7.074, 9.989, 1.962], [6.691, 14.036, 2.474], [12.942, 1.519, 9.73], [11.069, 4.408, 1.96], [13.709, 13.274, 14.437], [1.92, 1.897, 14.53], [2.834, 7.776, 6.942], [14.384, 8.028, 9.435], [2.852, 12.819, 13.287], [7.59, 8.341, 12.812], [11.912, 4.306, 8.728], [13.912, 13.541, 10.302], [0.39, 8.952, 3.156], [10.261, 13.755, 8.444], [13.473, 1.236, 2.639], [14.588, 10.167, 12.816], [8.382, 6.47, 9.165], [6.915, 0.598, 5.948], [10.213, 0.685, 4.264], [9.193, 4.028, 5.63], [0.798, 6.187, 14.724], [13.281, 11.824, 3.521], [11.373, 8.185, 0.171], [5.652, 13.764, 9.358], [5.686, 1.354, 12.763], [5.534, 11.27, 5.763], [9.372, 2.283, 1.082], [4.943, 4.184, 6.037], [4.657, 4.716, 10.083], [1.09, 11.21, 6.199], [13.141, 2.689, 13.648], [5.5, 2.753, 1.956], [1.785, 2.981, 3.695], [9.228, 11.3, 4.916], [11.086, 8.054, 4.171], [4.411, 5.417, 13.765], [2.469, 11.706, 8.566], [4.112, 6.508, 2.958], [7.011, 7.831, 5.481], [3.236, 9.44, 0.123], [2.9, 0.176, 6.231], [3.172, 8.054, 11.122], [9.517, 4.86, 12.298], [3.115, 12.489, 2.724], [10.073, 0.278, 12.344], [5.854, 9.632, 9.356], [1.467, 3.486, 7.553], [12.24, 6.999, 10.89], [10.308, 12.726, 1.042], [10.691, 11.056, 11.929], [0.809, 4.589, 11.596]]}}, "run_times": ["melt and quench on a learned NEP in LAMMPS, and an anneal on PET-MAD-S 1.6, 6 runs (99 to 101 atoms): 731 to 1,443 s each on 4 vCPUs (AMD EPYC, Intel Xeon).", "r²SCAN+rVV10 relaxation in VASP, 5 runs (99 to 101 atoms): 527 to 1,709 s each on 16 vCPUs (AMD EPYC, Intel Xeon).", "r²SCAN response to a field in VASP, with no result, 2 runs: 51 to 111 s each on 16 vCPUs (AMD EPYC, Intel Xeon).", "r²SCAN+rVV10 elastic constants in VASP, 4 runs (99 to 101 atoms): 771 to 1,765 s each on 16 vCPUs (AMD EPYC, Intel Xeon).", "HSE06 levels in VASP, 3 runs (99 to 101 atoms): 145 to 237 s each on 16 vCPUs (AMD EPYC, Intel Xeon).", "r²SCAN optical spectrum in VASP, 3 runs (99 to 101 atoms): 386 to 630 s each on 16 vCPUs (AMD EPYC, Intel Xeon).", "r²SCAN+rVV10 elastic constants in VASP, with no result: 345 s on 16 vCPUs (AMD EPYC).", "r²SCAN response to a field in VASP (101 atoms): 2,543 s on 16 vCPUs (Intel Xeon).", "r²SCAN+rVV10 force constants in VASP (101 atoms): 845 s on 16 vCPUs (AMD EPYC)."]}